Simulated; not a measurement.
{"subject": "Diffusion of one Mo adatom on Mo(110) with Ru in a quarter of its top layer", "series": ["Adatoms on Mo(110) with Ru in a quarter of its top layer, in which the adatom changes", "Mo adatoms on Mo(110), with a solute in a quarter of its top layer, in which the solute changes"], "substrate": "The cell has Mo₆₀Ru₄ and one adatom, in 10.89 × 10.89 Å at 109°, and is 22.2 Å high. It was cut from the bcc crystal (a = 3.143 Å in r²SCAN+rVV10), with close-packed rows along x, and its lowest 32 atoms are held. The added element's arrangement is a chosen model, p(2×2), and wasn't compared with others, such as mixed, clustered or misfitted ones. The clean slab was relaxed in each semilocal method, also from one random shake, which found nothing lower by over 0.02 eV. No other reconstruction was tried, whatever the real face does.", "method": {"r²SCAN+rVV10": "Plane-wave PAW in the DFT code, with a cutoff of 450 eV (the middle of a smooth one), 3 × 3 k-points centred on Γ, Gaussian smearing of 0.15 eV extrapolated to zero, and a dipole correction. Sites and saddles were run without spin, unless a test of each found a lower magnetic state. Each site and saddle is converged to 0.03 eV/Å on DFT's own forces, and each saddle's DFT curvature along its path is negative or nearly zero, unless a doubt says otherwise. Forces had an SCF tolerance of 1e-6 eV an atom, which is looser than the default. Each energy had the default, and the program's search for lower electronic states.", "PBEsol": "Converged in the same way at its own lattice constant (-0.4%), with a cutoff of 420 eV. Its points began at r²SCAN+rVV10's, and it had no search of its own for other sites or paths.", "RPBE": "Converged in the same way at its own lattice constant (+1.0%), with a cutoff of 420 eV. Its points began at r²SCAN+rVV10's, and it had no search of its own for other sites or paths.", "search": "The learned potential PET-MAD-S v1.6.0 and then PET-OMat-S v1.0.0, corrected to this case's 25 r²SCAN+rVV10 points, proposed the structures. From 14 unlike places it found 2 sites and traced 5 paths between sites, and 6 exchanges with one surface atom, of which DFT followed the lowest if it came within about 0.6 eV of the hops. Every energy here is DFT's, but which sites a saddle joins, and the stability of each point in other directions, rest on that corrected potential. An exchange that DFT didn't follow can still end far below the adatom's lowest site.", "left_out": "The energies have no zero-point or thermal part, and no spin–orbit coupling. The cell is neutral, and the surface has no defects but those named."}, "known_errors": ["No measurement on a strained, capped, alloyed or partly covered metal was compared. Against 87 measured barriers on flat faces, mostly of metals, r²SCAN+rVV10's median error is 26% (0.08 eV), more often too high than too low, which misses our mark of 20%. Between cases that share an adatom or a substrate and differ by over 0.1 eV, it has the right order in 169 of 186 pairs, with a mean error of 47% of the mean difference. The measurements have errors too, and those of different laboratories sometimes differ severalfold. On the 67 that all three have, the median errors are 25% in r²SCAN+rVV10, 26% in PBEsol and 19% in RPBE.", "Against 26 measured adsorption energies of metal atoms, nearly all on metals, r²SCAN+rVV10's median error is 26% (0.53 eV; always guessing the measured median gives 15%), and it binds too strongly in 21. That misses our mark of 10%.", "A harder search from other starts, begun on another potential, was made for 24 random cases of this sort. It changed none of 31 barriers by over 0.03 eV, and 2 more had a value in only one of the searches. Rearranged structures are only met by chance, and it met one over 0.1 eV below the usual search's lowest in 1 of those cases. In one its lowest site was 1.6 eV (20%) higher.", "In 15 random cases on flat metals, two more layers with a finer k-mesh and more vacuum changed barriers by a mean of 0.01 eV (2% of their mean size) and at most 0.03 eV, and adsorption energies by a mean of 0.04 eV (1% or less of their mean size) and at most 0.14 eV. In 1 case the larger cell gave no barrier. In one more the two cells' lowest sites were unlike structures, 2.8 eV apart.", "In 11 random cases on flat metals, a wider cell changed barriers by a mean of 0.01 eV (3% of their mean size) and at most 0.07 eV, and adsorption energies by a mean of 0.04 eV (1% of their mean size) and at most 0.11 eV. In one more the two cells' lowest sites were unlike structures, 1.1 eV apart."], "meanings": "An adsorption energy is from the clean slab and the free atom, and is negative where the atom binds. A barrier for hopping is the highest saddle on the lowest route that was found from the adatom's lowest site to a copy of it, less that site's energy. A structure counts as rearranged, and not as a site, if an atom of the slab has left its place, or if the adatom lies over 2 Å below where it would touch the slab from above (by covalent radii).", "energies_eV": {"barrier for hopping, in the easiest direction": {"r²SCAN+rVV10": 0.918, "PBEsol": 0.965, "RPBE": 0.841}, "adsorption energy": {"r²SCAN+rVV10": -4.988, "PBEsol": -6.097, "RPBE": -4.8}}, "agreement_between_methods": ["The barrier for hopping spans 0.124 eV among these 3 methods, or 14% of their mean size.", "The adsorption energy spans 1.297 eV among these 3 methods, or 24% of their mean size.", "They agree on the sign of each energy that more than one of them gives."], "rates_per_second": {"about": "At 25, 100, 250 and 400 °C, for crossing one copy of that saddle from the site that its barrier counts from, by transition-state theory with no tunnelling or recrossing. Every method takes r²SCAN+rVV10's prefactors, which treat the adatom alone, on a held slab, as a quantum harmonic oscillator. The prefactors haven't been checked against measurements, and an error of 0.1 eV in a barrier changes a rate 49-fold at 25 °C and 5.6-fold at 400 °C.", "hopping, in the easiest direction": {"prefactor": "2.6e12, 2.6e12, 2.6e12, 2.6e12 (from vibrations of 2.6, 3.9 and 6.5 THz at the site, and 3.7 and 7.1 THz across the saddle)", "r²SCAN+rVV10": "7.8e-4, 1.0e0, 3.7e3, 3.4e5", "PBEsol": "1.2e-4, 2.4e-1, 1.3e3, 1.5e5", "RPBE": "1.6e-2, 1.1e1, 2.0e4, 1.3e6", "fastest_over_slowest": "1.2e2, 47, 16, 8.5"}}, "routes_in_r²SCAN+rVV10": {"barrier for hopping, in the easiest direction": "Routes of this height span the whole plane. On the corrected potential one of them has 2 moves, of 3.1 and 2.4 Å, and advances by (1.8, -5.1) Å."}, "sites_and_saddles_in_r²SCAN+rVV10": {"lowest site": {"place": "a long bridge (the lattice's own site)", "nearest_neighbours_A": "1 Ru at 2.34, 1 Mo at 2.46, 2 Mo at 2.65", "height_over_the_clean_slab's_outermost_atom_A": 1.57, "most_displaced_atom_of_the_slab": "Ru, by 0.27 Å", "adatom's_Bader_charge_e": 0.05, "adatom's_Hirshfeld_moment_muB": 0.0, "change_in_the_work_function_eV": -0.38, "atoms_around_the_adatom_A": "Mo 0.00 0.00 0.00; Ru -0.97 -1.38 -1.62; Mo 1.08 1.53 -1.59; Mo -1.63 1.43 -1.51; Mo 1.89 -1.06 -1.51; Mo 0.08 0.11 -3.71; Mo -3.57 -1.15 -1.57; Mo 0.11 -3.75 -1.57"}, "saddle of the hop": {"energy_over_the_lowest_site_eV": 0.918, "place": "a short bridge", "nearest_neighbours_A": "1 Mo at 2.26, 1 Mo at 2.36", "height_over_the_clean_slab's_outermost_atom_A": 1.77, "most_displaced_atom_of_the_slab": "Mo, by 0.13 Å", "adatom's_Bader_charge_e": 0.0, "adatom's_Hirshfeld_moment_muB": 0.0, "change_in_the_work_function_eV": -0.36, "adatom's_rough_share_of_the_motion_along_the_path": 0.92, "atoms_around_the_adatom_A": "Mo 0.00 0.00 0.00; Mo 0.46 -1.35 -1.76; Mo -0.49 1.42 -1.81; Mo 2.18 1.23 -1.68; Ru -2.31 -1.17 -1.82; Mo -3.18 1.33 -1.71; Ru 3.24 -1.31 -1.86; Mo 1.36 0.04 -3.91; Mo -1.36 0.00 -3.95"}, "other site 1": {"energy_over_the_lowest_site_eV": 0.032, "place": "0.3 Å from a long bridge (the lattice's own site)", "nearest_neighbours_A": "2 Mo at 2.34, 1 Ru at 2.67", "height_over_the_clean_slab's_outermost_atom_A": 1.74, "most_displaced_atom_of_the_slab": "Ru, by 0.16 Å", "adatom's_Bader_charge_e": 0.02, "adatom's_Hirshfeld_moment_muB": 0.0, "change_in_the_work_function_eV": -0.39, "atoms_around_the_adatom_A": "Mo 0.00 0.00 0.00; Mo -0.60 -1.48 -1.70; Mo 1.19 1.06 -1.71; Ru -1.63 1.15 -1.77; Mo 2.10 -1.49 -1.73; Mo 0.26 -0.19 -3.91; Mo 0.27 3.68 -1.79; Mo -3.38 -1.48 -1.79"}}, "clean_surface": {"work_function_eV": {"r²SCAN+rVV10": 4.7, "PBEsol": 4.69, "RPBE": 4.41}, "top_layer's_d_band_centre_from_the_Fermi_level_eV": {"r²SCAN+rVV10": {"Mo": -0.28, "Ru": -1.5}}}, "free_atom": {"moment_muB": {"r²SCAN+rVV10": 6.0, "PBEsol": 6.0, "RPBE": 6.0}}, "run_times": ["r²SCAN+rVV10 relaxation of a bulk metal in the DFT code (1 atoms): 9 s on 8 vCPUs (AMD EPYC).", "r²SCAN+rVV10 relaxation of a clean slab (64 atoms): 403 s on 16 vCPUs (AMD EPYC).", "search for sites and paths on the learned potential PET-MAD-S v1.6.0 (65 atoms): 419 s on 8 vCPUs (AMD EPYC).", "r²SCAN+rVV10 single points that steer the search in the DFT code, 7 runs (65 atoms): 69 to 297 s each on 16 vCPUs (AMD EPYC).", "search for sites and paths on the learned potential PET-OMat-S v1.0.0, corrected to the DFT points so far, 4 runs (65 atoms): 180 to 516 s each on 8 vCPUs (AMD EPYC).", "r²SCAN+rVV10 points that settle a minimum, and its search for lower states, in the DFT code, 2 runs (65 atoms): 426 to 796 s each on 16 vCPUs (AMD EPYC).", "r²SCAN+rVV10 points that settle a saddle, and its search for lower states, in the DFT code (65 atoms): 742 s on 16 vCPUs (AMD EPYC).", "r²SCAN+rVV10 single point of a clean slab, with the search for lower states, in the DFT code (64 atoms): 627 s on 16 vCPUs (AMD EPYC).", "r²SCAN+rVV10 states of a free atom in the DFT code (1 atoms): 25 s on 8 vCPUs (AMD EPYC).", "r²SCAN+rVV10 single points for the adatom's vibrations in the DFT code, 2 runs (65 atoms): 240 to 312 s each on 16 vCPUs (AMD EPYC).", "PBEsol relaxation of a bulk metal in the DFT code (1 atoms): 7 s on 8 vCPUs (AMD EPYC).", "PBEsol relaxation of a clean slab, 2 runs (64 atoms): 32 to 279 s each on 16 vCPUs (AMD EPYC).", "PBEsol single point of a clean slab, with the search for lower states, in the DFT code (64 atoms): 290 s on 16 vCPUs (AMD EPYC).", "PBEsol states of a free atom in the DFT code (1 atoms): 10 s on 8 vCPUs (AMD EPYC).", "PBEsol points that settle a minimum, and its search for lower states, in the DFT code, 2 runs (65 atoms): 277 to 288 s each on 16 vCPUs (AMD EPYC).", "PBEsol points that settle a saddle, and its search for lower states, in the DFT code (65 atoms): 291 s on 16 vCPUs (AMD EPYC).", "RPBE relaxation of a bulk metal in the DFT code (1 atoms): 7 s on 8 vCPUs (AMD EPYC).", "RPBE relaxation of a clean slab, 2 runs (64 atoms): 39 to 290 s each on 16 vCPUs (AMD EPYC).", "RPBE single point of a clean slab, with the search for lower states, in the DFT code (64 atoms): 304 s on 16 vCPUs (AMD EPYC).", "RPBE states of a free atom in the DFT code (1 atoms): 9 s on 8 vCPUs (AMD EPYC).", "RPBE points that settle a minimum, and its search for lower states, in the DFT code, 2 runs (65 atoms): 300 to 308 s each on 16 vCPUs (AMD EPYC).", "RPBE points that settle a saddle, and its search for lower states, in the DFT code (65 atoms): 367 s on 16 vCPUs (AMD EPYC)."]}